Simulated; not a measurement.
{"formula": "Ti6NiP2", "space_group": "P-62m", "property": "plasma frequency and Fermi velocity", "method": {"name": "r²SCAN", "program": "The DFT code and BoltzTraP2 26.3.1", "known_error": "In our tests on 28 metals, its plasma frequencies missed the measured ones by 13% in the median and were mostly too high, most of all in the magnets Fe and FeSn, at 1.7 and 2.6 times the measured."}, "notes": ["BoltzTraP2 interpolated the bands from 154 irreducible k-points. The sums over the Fermi surface are at 300 K, without spin–orbit coupling. The plasma frequency is Drude's, unscreened. All electrons are taken to have one mean free path λ, which isn't calculated. Correlations that make electrons heavier are left out."], "structure": {"cell": {"a": 6.788, "c": 3.322}, "sites": [["Ti", "3f", 0.4145, 0, 0], ["Ti", "3g", 0.7451, 0, 0.5], ["Ni", "1a", 0, 0, 0], ["P", "2d", "1/3", "2/3", 0.5]], "relaxed_in": "r²SCAN", "starting_structure": "a calculated one from the Open Quantum Materials Database"}, "values": {"plasma_frequency_eV": 3.08, "rms_fermi_velocity_1e5_m_per_s": 2.55, "resistivity_times_mean_free_path_1e-16_ohm_m2": 13.7, "lowest_plasma_frequency_eV": 1.98, "highest_plasma_frequency_eV": 4.55, "resistivity_times_mean_free_path_along_best_axis_1e-16_ohm_m2": 6.49, "resistivity_times_mean_free_path_along_worst_axis_1e-16_ohm_m2": 31.2}, "ground_state": {"method": "r²SCAN", "program": "dft", "energy_above_hull_meV_per_atom": 24, "magnetic_order": "none"}, "notes_on_the_results": {"notes": ["The plasma frequency is 1.98 eV in the ab plane and 4.55 along c, with a root mean square of 3.08. On their own k-mesh, these sums have 0.82 states per eV and atom at the Fermi level.", "The resistivity times λ is 31.2 × 10⁻¹⁶ Ω m² in the ab plane and 6.49 along c, with a harmonic mean of 13.7."]}, "run_times": {"this_property": ["r²SCAN single point with band energies, 2 runs (9 atoms, 432 k-points): 20 s (bands at 64 k-points) and 25 s (bands at 154 k-points) on 4 vCPUs (AMD EPYC).", "r²SCAN single point with band energies (9 atoms, 432 k-points, bands at 320 k-points): 17 s on 16 vCPUs (AMD EPYC).", "BoltzTraP2, band interpolation and Boltzmann transport, 2 runs (9 atoms, 9 bands): 4 s (154 irreducible k-points) and 5 s (64 irreducible k-points) on 4 vCPUs (Intel Xeon).", "Together these used 8.1 vCPU-minutes."]}}